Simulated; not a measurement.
{"formula": "Ba2Ge", "space_group": "Pnma", "property": "point defect", "of": {"defect": "interstitial Li"}, "method": {"name": "r²SCAN supercell at one k-point, searched from several starting structures in PBEsol, corrected for its size, and set against HSE06's band edges", "program": "VASP 6.6.1, with our DFT code for the band edges and the permittivity, and pydefect 0.10.1 for the correction", "known_error": "This sort of defect wasn't checked systematically, but donors' levels deeper than 0.1 eV were 0.4 eV from measured ones on average, and anion vacancies' 0.6 eV; formation energies were 0.5 eV off for Schottky and Frenkel pairs, nearly all in halides, and a like calculation of neutral oxygen vacancies was 0.8 eV off."}, "notes": ["Charges from +1 to −1 were calculated, in a supercell of 48 atoms whose images lie 13.2 Å apart. There, at one mean-value k-point, away from Γ, VASP relaxed eight defect structures with PBEsol, and then, with r²SCAN, the best at each charge that the defect held. A relaxation stops, often at its first step in the second functional, once it is predicted to gain under 4 meV more in the first or 8 meV in the second, and that gain is counted. One that runs out of steps may have up to 50 meV left. The size correction (after Kumagai and Oba) uses a static permittivity of 25 to 38 by axis, from our DFT code's perturbation theory with r²SCAN. That functional gives this crystal a direct gap of only 0.19 eV, so the permittivity is a rough one, from a coarse k-mesh that avoids the points of high symmetry.", "Only its likeliest places were calculated, so a lower one may have been missed. Only the nearest neighbours are listed, so longer bonds may be left out."], "caution": "The crystal's structure or ground state is in some doubt; see the notes after the results.", "structure": {"cell": {"a": 8.485, "b": 5.443, "c": 10.143}, "sites": [["Ba", "4c", 0.0173, 0.25, 0.1716], ["Ba", "4c", 0.1466, 0.25, 0.5846], ["Ge", "4c", 0.2491, 0.25, 0.9017]], "relaxed_in": "r²SCAN", "starting_structure": "a measured one from the Crystallography Open Database"}, "values": {"host_band_gap_eV": 0.31, "stable_charges": [1, 0], "transition_levels": [{"charges": "+1/0", "above_valence_band_eV": 0.31, "below_conduction_band_eV": 0.0, "kind": "shallow donor"}], "formation_energy_with_fermi_level_at_valence_band_top_eV": {"+1": 0.33, "0": 0.64}, "formation_energy_with_fermi_level_in_mid_gap_eV": 0.49, "growth_for_these_energies": {"favours_the_defect": "most", "chemical_potentials_from_elements_at_0_K_eV": {"Li": 0.0}, "in_equilibrium_with": ["elemental Li"]}}, "ground_state": {"method": "r²SCAN", "program": "our DFT code", "energy_above_hull_meV_per_atom": 0, "magnetic_order": "none"}, "notes_on_the_results": {"notes": ["Aligned by the mean electrostatic potential, HSE06's valence-band top lies 0.15 eV below r²SCAN's, and its conduction-band bottom 0.01 eV above r²SCAN's, whose gap is 0.15 eV with the supercell's settings. Unless it is said below, a deep level stays put while those edges move, so its depth changes by that edge's shift.", "The level (+1/0) is shallow: no deeper state of its electron was found by a search that began in PBEsol, and a hydrogen-like model with a calculated band mass of 0.28 free-electron masses binds it by under 0.01 eV.", "At a charge of +1, it has 2 Ge at 2.59 to 2.63 Å and 4 Ba at 3.07 to 3.16 Å.", "The remaining notes are on the crystal's structure and ground state.", "In r²SCAN, a gap as narrow as this crystal's is often half the real one, or less."]}, "run_times": {"this_property": ["Our DFT code, r²SCAN single point, 2 runs (12 atoms): 12 s (24 k-points) and 19 s (90 k-points) on 4 vCPUs (AMD EPYC).", "Our DFT code, HSE06 single point with band energies, 2 runs (12 atoms, 32 k-points): 1.9 min (bands at 2 k-points) and 2.0 min (bands at 4 k-points) on 32 vCPUs (AMD EPYC).", "Our DFT code, r²SCAN single point with band energies (12 atoms, 54 k-points, bands at 4 k-points): 17 s on 4 vCPUs (AMD EPYC).", "Our DFT code, r²SCAN DFPT permittivity and Born charges with their ground state (12 atoms, 24 k-points): 3.1 min on 16 vCPUs (AMD EPYC).", "Our DFT code, r²SCAN DFPT Γ-point phonons with their ground state (12 atoms, 24 k-points): 9.8 min on 16 vCPUs (AMD EPYC).", "pydefect, finite-size charge corrections, 8 runs: 2 to 3 s each on 4 vCPUs (AMD EPYC), summing to 18 s.", "Its runs, timed or not, include those on the perfect crystal, and any on an element, but not those behind its hull of competing phases."]}}